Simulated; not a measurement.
{"formula": "HfGeSi", "space_group": "Cmcm", "property": "electric field gradients and quadrupole couplings", "method": {"name": "r²SCAN", "program": "dft", "known_error": "In our tests on 74 crystals, 83 quadrupole couplings of various elements lay typically 10% from the measured ones, and within 25% four times in five, though small ones can be far off."}, "notes": ["The gradients are for atoms at rest. Vzz is the tensor's principal value of largest size. A coupling is the size of eQVzz/h, for the isotope's tabulated quadrupole moment Q (Stone, IAEA, INDC(NDS)-0833, 2021).", "Spin–orbit coupling is left out, which can move the gradients at and beside Hf. In our tests it moved some heavy elements' by next to nothing, and Bi's in Bi₂Se₃ by over half."], "caution": "Some of these results are doubtful; see the notes after them.", "values": {"sites": {"Hf": {"Vzz_1e21_V_per_m2": -3.43, "asymmetry": 0.36, "isotope": "177Hf", "quadrupole_coupling_size_MHz": 279, "highest_NQR_line_MHz": 59.0}, "Ge": {"Vzz_1e21_V_per_m2": 15.4, "asymmetry": 0.41, "Vzz_axis": "along b", "isotope": "73Ge", "quadrupole_coupling_size_MHz": 72.8, "highest_NQR_line_MHz": 12.0}, "Si": {"Vzz_1e21_V_per_m2": -4.54, "asymmetry": 0.04}}}, "structure": {"cell": {"a": 3.71, "b": 14.933, "c": 3.69}, "sites": [["Hf", "4c", 0, 0.11, 0.25], ["Ge", "4c", 0, 0.4406, 0.25], ["Si", "4c", 0, 0.7497, 0.25]], "relaxed_in": "r²SCAN", "starting_structure": "a calculated one from the Alexandria database"}, "ground_state": {"method": "r²SCAN", "program": "dft", "energy_above_hull_meV_per_atom": 61, "magnetic_order": "none"}, "notes_on_the_results": {"notes": ["By Löwdin's projections, Ge's p orbital along the axis of Vzz holds 0.79 electrons, and the two across it 1.03 each on average. These counts move charge from anions to cations, so they compare only between sites with like neighbours, and to about 0.03 electron. In our tests such counts followed large changes of a gradient, but not always those of about 10%.", "At Hf and Si, a coarser mesh of k-points may change the gradient by up to a quarter, or by 0.04 × 10²¹ V/m² where it is small."]}, "run_times": {"this_property": ["r²SCAN single point with electric field gradients (6 atoms, 3,840 k-points): 19 s on 16 vCPUs (AMD EPYC).", "r²SCAN single point with electric field gradients (6 atoms, 1,728 k-points): 29 s on 4 vCPUs (AMD EPYC).", "r²SCAN single point (6 atoms, 896 k-points): 25 s on 4 vCPUs (AMD EPYC).", "Together these used 8.7 vCPU-minutes."]}}